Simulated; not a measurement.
{"series": "Capture at the levels of Be_Si–V_Si in 4H-SiC", "what_changes": "the charge", "about": "These values are gathered from the members' own records, and the series may have further members that aren't given here. A pair of members is compared in the methods that have both. The methods disagree on it if two put it in opposite orders, each by more than any stated margin, and it's otherwise too close to tell if one is within that margin. Signs are counted likewise. A percentage is null where the mean size is within the margin. Agreement between methods doesn't show that they're right.", "quantities": [{"quantity": "the level above the valence band, in eV", "methods_and_checks": ["DFT, in supercells of 120 to 224 sites, with the screened hybrid HSE06, r²SCAN with 1/ε∞ of exact exchange (DD-r²SCAN), the middle-range hybrid HISS and plain r²SCAN. Each has its own band edges and its own curves, along the line between the two charges' minima. A small v is a vacancy. HSE06's levels passed their lab check, missing 55 measured ones, mostly in Si, Ge and GaN, by 0.13 eV on average (10% of the gap), while HISS's and r²SCAN's failed it. HSE06's differences within a host missed by 0.14 eV, nearly their own mean size, its only three in oxides were about 0.4 eV too shallow, and no gate oxide or silicon nitride was checked."], "members": [{"member": "(0/-1)", "note": "It lies on the hexagonal site of Si and the quasi-cubic site of Si. Its own record has further notes.", "HSE06": 0.58, "DD-r²SCAN": 0.76, "HISS": 0.91, "r²SCAN": 0.29}, {"member": "(-1/-2)", "note": "It lies on the hexagonal site of Si and the quasi-cubic site of Si.", "HSE06": 1.97, "DD-r²SCAN": 2.1, "HISS": 1.96, "r²SCAN": 1.85}], "agreement": {"margin": 0.03, "all methods": {"on_each_member's_sign": {"disagree": 0}, "on_each_pair's_order": {"disagree": 0}}, "DD-r²SCAN against HSE06": {"on_each_member's_sign": {"disagree": 0}, "on_each_pair's_order": {"disagree": 0}, "mean_difference": 0.155, "mean_absolute_difference_as_percent_of_the_mean_size": 12.2, "mean_absolute_difference_in_changes_between_members_as_percent_of_their_mean_size": 3.6}, "HISS against HSE06": {"on_each_member's_sign": {"disagree": 0}, "on_each_pair's_order": {"disagree": 0}, "mean_difference": 0.16, "mean_absolute_difference_as_percent_of_the_mean_size": 13.3, "mean_absolute_difference_in_changes_between_members_as_percent_of_their_mean_size": 24.5}, "r²SCAN against HSE06": {"on_each_member's_sign": {"disagree": 0}, "on_each_pair's_order": {"disagree": 0}, "mean_difference": -0.205, "mean_absolute_difference_as_percent_of_the_mean_size": 16.1, "mean_absolute_difference_in_changes_between_members_as_percent_of_their_mean_size": 12.2}}}, {"quantity": "the mean of the two charges' relaxation energies, in eV", "methods_and_checks": ["DFT, in supercells of 120 to 224 sites, with the screened hybrid HSE06, r²SCAN with 1/ε∞ of exact exchange (DD-r²SCAN), the middle-range hybrid HISS and plain r²SCAN. Each has its own band edges and its own curves, along the line between the two charges' minima. A small v is a vacancy. These missed their lab check: 20 in HSE06, mostly in GaN, were too large by 0.17 eV on average (53% of their mean), as an offset and not a factor, though changes within a host were good to 28%."], "members": [{"member": "(0/-1)", "note": "It lies on the hexagonal site of Si and the quasi-cubic site of Si. Its own record has further notes. r²SCAN's rests on an extended curve.", "HSE06": 0.62, "DD-r²SCAN": 0.68, "HISS": 0.85, "r²SCAN": 0.46}, {"member": "(-1/-2)", "note": "It lies on the hexagonal site of Si and the quasi-cubic site of Si.", "HSE06": 0.39, "DD-r²SCAN": 0.39, "HISS": 0.43, "r²SCAN": 0.35}], "agreement": {"margin": 0.03, "all methods": {"on_each_member's_sign": {"disagree": 0}, "on_each_pair's_order": {"disagree": 0}}, "DD-r²SCAN against HSE06": {"on_each_member's_sign": {"disagree": 0}, "on_each_pair's_order": {"disagree": 0}, "mean_difference": 0.03, "mean_absolute_difference_as_percent_of_the_mean_size": 5.9, "mean_absolute_difference_in_changes_between_members_as_percent_of_their_mean_size": 26.1}, "HISS against HSE06": {"on_each_member's_sign": {"disagree": 0}, "on_each_pair's_order": {"disagree": 0}, "mean_difference": 0.135, "mean_absolute_difference_as_percent_of_the_mean_size": 26.7, "mean_absolute_difference_in_changes_between_members_as_percent_of_their_mean_size": 82.6}, "r²SCAN against HSE06": {"on_each_member's_sign": {"disagree": 0}, "on_each_pair's_order": {"disagree": 0}, "mean_difference": -0.1, "mean_absolute_difference_as_percent_of_the_mean_size": 19.8, "mean_absolute_difference_in_changes_between_members_as_percent_of_their_mean_size": 52.2}}}, {"quantity": "the classical barrier to capturing an electron, in eV, where the level is in the gap and the curves give one under 2.5", "methods_and_checks": ["DFT, in supercells of 120 to 224 sites, with the screened hybrid HSE06, r²SCAN with 1/ε∞ of exact exchange (DD-r²SCAN), the middle-range hybrid HISS and plain r²SCAN. Each has its own band edges and its own curves, along the line between the two charges' minima. A small v is a vacancy. These missed their lab check: half of 16 in HSE06 were 0.12 to 2.3 eV where the measured activation energy is under 0.09, so a high one doesn't show that the real capture is slow."], "members": [{"member": "(0/-1)", "note": "It lies on the hexagonal site of Si and the quasi-cubic site of Si. Its own record has further notes."}, {"member": "(-1/-2)", "note": "It lies on the hexagonal site of Si and the quasi-cubic site of Si."}]}, {"quantity": "the classical barrier to capturing a hole, in eV, where the level is in the gap and the curves give one under 2.5", "methods_and_checks": ["DFT, in supercells of 120 to 224 sites, with the screened hybrid HSE06, r²SCAN with 1/ε∞ of exact exchange (DD-r²SCAN), the middle-range hybrid HISS and plain r²SCAN. Each has its own band edges and its own curves, along the line between the two charges' minima. A small v is a vacancy. These missed their lab check: half of 16 in HSE06 were 0.12 to 2.3 eV where the measured activation energy is under 0.09, so a high one doesn't show that the real capture is slow."], "members": [{"member": "(0/-1)", "note": "It lies on the hexagonal site of Si and the quasi-cubic site of Si. Its own record has further notes. HSE06's, DD-r²SCAN's, HISS's and r²SCAN's rest on an extended curve.", "HSE06": 0.0, "DD-r²SCAN": 0.02, "HISS": 0.01, "r²SCAN": 0.0}, {"member": "(-1/-2)", "note": "It lies on the hexagonal site of Si and the quasi-cubic site of Si."}]}]}